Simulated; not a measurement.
{"formula": "Pt(SO4)2", "space_group": "P2_1/c", "property": "refractive index and optical absorption", "method": {"name": "r²SCAN+rVV10 by independent particles, moved to HSE06's gap, without excitons, local fields, phonons or spin–orbit coupling", "program": "dft", "known_error": "We have no test on magnets, and in our tests on 54 other crystals with direct gaps over 1.2 eV, it missed the refractive index measured below the gap by 3% on average."}, "notes": ["Spin–orbit coupling, which is left out, may change the gap and this spectrum.", "The onsets share the error of HSE06's gap. We have no test on such magnets, and in our tests on 44 magnetic insulators of 3d metals HSE06 missed the measured gap by 0.7 eV on average.", "Coordinates of k are in the reciprocal axes of the conventional cell.", "The remaining notes are on the crystal's structure and ground state.", "A real form can lie above another if it is made at high pressure or temperature. DFT can also misrank two forms, as r²SCAN puts rutile above anatase, and hcp Co above bcc.", "r²SCAN+rVV10 can choose the wrong magnetic order, or give one to a crystal that really has none."], "caution": "Some of these results are doubtful; see the notes after them.", "structure": {"cell": {"a": 8.933, "b": 7.949, "c": 9.212, "beta": 119.02}, "sites": [["Pt", "4e", 0.0398, 0.0533, 0.141], ["S", "4e", 0.2215, 0.2326, 0.9719], ["S", "4e", 0.2738, 0.7302, 0.6349], ["O", "4e", 0.0912, 0.1329, 0.3861], ["O", "4e", 0.1156, 0.744, 0.4578], ["O", "4e", 0.1493, 0.0759, 0.8592], ["O", "4e", 0.2087, 0.6284, 0.7399], ["O", "4e", 0.2222, 0.1957, 0.1347], ["O", "4e", 0.3144, 0.604, 0.1995], ["O", "4e", 0.3881, 0.2312, 0.4998], ["O", "4e", 0.4016, 0.6264, 0.6279]], "relaxed_in": "r²SCAN+rVV10", "starting_structure": "a calculated one from the Materials Project"}, "values": {"refractive_index_at_long_wavelengths": 2.85, "electronic_permittivity": 8.12, "refractive_index_at_589_nm": 1.78, "refractive_index_at_589_nm_by_polarisation": {"at 16° from a": 1.23, "along b": 1.78, "at 13° from c": 2.21}, "birefringence_at_long_wavelengths": 0.701, "birefringence_at_589_nm": 0.978, "abbe_number": null, "onset_of_direct_absorption_at_1_per_μm_eV": 0.94, "onset_above_band_gap_eV": 0.0, "onset_of_direct_absorption_at_10_per_μm_eV": 0.96, "direct_absorption_at_589_nm_per_μm": 3.2, "efficiency_of_an_ideal_solar_cell_0.5_μm_thick_by_direct_absorption_percent": 30.5}, "ground_state": {"method": "r²SCAN+rVV10", "program": "dft", "energy_above_hull_meV_per_atom": 55, "magnetic_order": "ferromagnetic", "kind_of_order_is_decided_in_this_method": false}, "notes_on_the_results": {"notes": ["Every transition is moved up by 0.55 eV, which makes the least direct gap 0.94 eV, as in HSE06. That is also its band gap.", "The transition across r²SCAN+rVV10's least direct gap, at a point near k = (0.61, 0.19, −0.31), is weak: its Kane energy 2|p|²/m is 0.05 eV, as a mean over polarisations. The first transition at that point whose mean Kane energy is 1 eV or more lies 2.62 eV higher. But absorption is strong just above that gap, so the transition across the least direct gap doesn't describe the edge.", "Up to 8 eV, the mean ε₂, smoothed by 0.1 eV, has 7 peaks, of which the lowest in energy and the most prominent are 13 at 1.0 eV, 6.9 at 1.5 eV, 4.7 at 3.7 eV and 3.9 at 5.3 eV.", "Light of 589 nm lies above the direct gap, so the index there is the real part of a complex one, which we haven't tested and which can change fast with the wavelength. The mean index rises by 0.7220 from 656 to 486 nm, for an Abbe number of 1.1, which doesn't count, since the crystal absorbs at or near those wavelengths.", "Sunlight (AM1.5G) offers 51.6 mA/cm² above the band gap of 0.94 eV, of which a film 500 nm thick on a mirror, with no reflection at its front, absorbs 51.1. With only the radiative loss of a perfect absorber with that gap, a film's efficiency would be 30.5%. That is as uncertain as the absorption near the edge.", "The shift exceeds the gap that it corrects, so the strength of the absorption near the edge is uncertain. Where that absorption is strong, the index is uncertain too, even at long wavelengths. In a magnet one shift for all transitions is crude, and those within an ion's own shell, which colour many such crystals, are missing. Local fields would lower the index and the absorption most for light polarised perpendicular to its layers. In our tests on four layered semiconductors, that index less the one within the layers was 0.2 to 0.6 too high, so a large birefringence may be half the real one, and a small one many times too small or of the wrong sign. If p, d or f levels of Pt form a band edge, spin–orbit coupling mixes them, which can brighten a weak or forbidden transition, though not one that parity forbids.", "HSE06 can hold up moments and open a false gap in a compound of a 4d or 5d metal that is really a metal, as many ruthenates and molybdates are.", "The remaining notes are on the crystal's structure and ground state.", "The crystal lies 55 meV per atom above another structure of this formula, one from OQMD in space group C2/m.", "The magnetic order is undecided, since the lowest states are too close to rank with confidence.", "The ground state's band edges weren't searched for again with spin–orbit coupling, so its gap with that may be too wide.", "In r²SCAN+rVV10, a gap as narrow as this crystal's is often half the real one, or less."]}, "run_times": {"this_property": ["HSE06 single point with band energies (44 atoms, 20 k-points, bands at 10 k-points, spin-polarised): 2.4 min on 32 vCPUs (Intel Xeon).", "PBEsol+U single point (44 atoms, 6 k-points, spin-polarised): 33 s on 4 vCPUs (Intel Xeon).", "HSE06 single point (44 atoms, 20 k-points, spin-polarised): 97 s on 32 vCPUs (Intel Xeon).", "r²SCAN+rVV10 single point with independent-particle optics (44 atoms, 72 k-points, 303 bands, k·p interpolation between the k-points, spin-polarised): 2.5 min on 16 vCPUs (Intel Xeon).", "r²SCAN+rVV10 single point with independent-particle optics (44 atoms, 72 k-points, 1 k-point for the optics, 70 empty bands, spin-polarised): 1.9 min on 16 vCPUs (Intel Xeon).", "Together these used 3.4 vCPU-hours."]}}